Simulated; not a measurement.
{"formula": "ScPaS3", "space_group": "Cmcm", "property": "relaxed structure and formation energy", "method": {"name": "r²SCAN", "program": "dft", "known_error": "On compounds of Pa to Cm in our tests, with or without rVV10, it missed over 50 measured formation enthalpies by 0.07 to 0.08 eV per atom and 147 volumes by 2.2% on average. Its competing phases and elements may have used any of our builds. Put on one zero, their energies agreed within 0.13 meV per atom in nine of ten, but about one magnetic run in fifty ended in another state."}, "notes": ["A learned potential took the relaxation's first steps, and DFT finished it. No distortion of lower symmetry was looked for, except any that an order of spins or orbitals brings, so the crystal may be unstable against one.", "The values with spin–orbit coupling rest on a further run, with no atom moved and the spins started along c. All the others leave it out. With Pa to Cm we haven't tested the coupling's effect on the formation energy against measurement, and it can differ much between functionals and between programs.", "The hull is built from a list of measured and predicted phases of these elements, in the same method. Most of those were relaxed by a learned potential and then loosely by DFT, which in a few left the potential's cell as it was.", "In our tests the cohesive energies of 22 transition metals missed by 0.4 eV per atom on average, and a compound carries its elements' errors in proportion.", "In our tests the cohesive energies of Th to Cm missed by up to 1 eV per atom.", "A label such as S1 counts that element's sites, in the structure's order.", "The formation energy is relative to hcp Sc (ferromagnetic in r²SCAN, unlike the real metal; the moments lower that metal by about 40 meV per Sc atom), tetragonal Pa and orthorhombic S₈.", "Our list of phases has no other structure of this formula, so none was compared.", "Few compounds of Pa have been made, so a missing competing phase is likelier than usual.", "A partly filled 5f shell has several states in r²SCAN, and a calculation can end in one that is up to 0.1 eV per atom above the lowest, with another gap and another ranking of the magnetic orders.", "The moments on protactinium are the spins alone, without the orbital moment, which opposes the spin and is usually as large or larger. The real moments on protactinium, and their order, may be quite different, or they may vanish.", "Protactinium has no stable isotope, so this crystal is radioactive.", "Its two gaps alone don't show whether spin–orbit coupling has inverted the bands.", "r²SCAN can choose the wrong magnetic order, or give one to a crystal that really has none."], "structure": {"cell": {"a": 3.746, "b": 12.155, "c": 9.216}, "sites": [["Sc", "4a", 0, 0, 0], ["Pa", "4c", 0, 0.2473, 0.25], ["S", "4c", 0, 0.9159, 0.25], ["S", "8f", 0, 0.359, 0.5625]], "relaxed_in": "r²SCAN", "before_relaxation": {"source": "a guess, made by putting other elements into another crystal's structure, and relaxing or resizing it with learned potentials", "space_group": "Cmcm", "cell": {"a": 3.713, "b": 12.218, "c": 9.151}, "sites": [["Sc", "4a", 0, 0, 0], ["Pa", "4c", 0, 0.2493, 0.25], ["S", "4c", 0, 0.9172, 0.25], ["S", "8f", 0, 0.3583, 0.562]]}}, "values": {"formation_energy_eV_per_atom": -2.059, "energy_above_hull_meV_per_atom": 0, "cohesive_energy_eV_per_atom": 5.91, "band_gap_eV": 0.16, "gap_is_direct": false, "least_direct_gap_eV": 0.34, "density_g_per_cm3": 5.89, "volume_Å3_per_atom": 20.98, "magnetic_order": "antiferromagnetic", "kind_of_order_is_decided_in_this_method": true, "net_moment_μB_per_formula_unit": 0.0, "formation_energy_with_spin_orbit_eV_per_atom": -2.052, "band_gap_with_spin_orbit_eV": 0.06, "dimensions_of_bonding": 3, "is_polar": false, "nearest_neighbours_Å": {"Sc–S": 2.52, "Pa–S": 2.78}, "neighbours": {"Sc": "6 S (2 at 2.52 and 4 at 2.60 Å) [ScS₆ octahedron, angles 86 to 94°]", "Pa": "8 S (2 at 2.78, 4 at 2.86 and 2 at 3.18 Å)", "S1": "2 Sc at 2.52 Å (132° apart) and 2 Pa at 2.78 Å", "S2": "2 Sc at 2.60 Å and 3 Pa (2 at 2.86 and 1 at 3.18 Å)"}, "shortest_distances_of_other_pairs_Å": {"Sc–Sc": 3.75, "Pa–Pa": 3.75, "Sc–Pa": 3.79}, "lowest_mixture_of_other_formulas": [{"formula": "Sc3S4", "space_group": "C2/m", "share_of_atoms": 0.467, "formation_energy_eV_per_atom": -2.217, "structure_is_by_analogy": true}, {"formula": "Pa7S12", "space_group": "P-6", "share_of_atoms": 0.422, "formation_energy_eV_per_atom": -1.924, "structure_is_by_analogy": true}, {"formula": "Pa2S3", "space_group": "Pnma", "share_of_atoms": 0.111, "formation_energy_eV_per_atom": -1.901, "structure_is_by_analogy": true}], "energy_above_that_mixture_meV_per_atom": -1}, "notes_on_the_results": {"notes": ["Through its 6 S, Sc shares edges with 2 Sc and 6 Pa, and corners with 2 Sc (Sc–S–Sc 132°) and 4 Pa. Through its 8 S, Pa shares faces with 2 Pa, edges with 6 Sc and 4 Pa, and corners with 4 Sc.", "The relaxed crystal is itself among the listed phases, one built by analogy with a form of ScUS₃.", "The band gap is indirect, from a point near k = (0.24, 0, 0) to the zone-boundary point k = (0, 1, 0.5). The least direct gap lies at a point near k = (0.19, 1, 0). r²SCAN puts the filled 5f levels of protactinium too high and the empty ones too low, so the real gap may be much wider than r²SCAN's. Here k is in the reciprocal axes of the conventional cell."]}, "run_times": {"relaxation_and_ground_state": ["The learned potential PET-MAD, first guess at the structure, which DFT may not use (10 atoms): 12 s on 4 vCPUs (AMD EPYC).", "r²SCAN single point, 6 runs (10 atoms): from 13 s (160 k-points, light settings) to 52 s (180 k-points, spin-polarised) on 4 vCPUs (Intel Xeon), summing to 2.6 min.", "r²SCAN single point, 8 runs (spin-polarised): from 15 s (10 atoms, 320 k-points, light settings) to 1.8 min (40 atoms, 80 k-points, light settings) on 16 vCPUs (Intel Xeon), summing to 5.6 min.", "r²SCAN relaxation, 2 runs (10 atoms, spin-polarised, 5 steps): 17 s (96 k-points) and 27 s (180 k-points) on 16 vCPUs (Intel Xeon).", "r²SCAN single point (20 atoms, 96 k-points, spin-polarised, light settings): 61 s on 16 vCPUs (Intel Xeon).", "r²SCAN single point with band energies, 2 runs (10 atoms, 180 k-points, spin-polarised): 23 s (bands at 133 k-points) and 36 s (bands at 58 k-points) on 16 vCPUs (Intel Xeon).", "r²SCAN single point with band energies (10 atoms, 81 k-points, bands at 14 k-points, spin-polarised): 32 s on 4 vCPUs (Intel Xeon).", "r²SCAN+SOC single point with band energies, 2 runs (10 atoms, 81 k-points): 60 s (with a search for the band edges over many further k-points) and 64 s (bands at 14 k-points) on 16 vCPUs (Intel Xeon).", "Together these used 3.0 vCPU-hours."]}}